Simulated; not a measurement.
{"material": "Ca₅Sb₃ on 4H-SiC(0001)", "family": "contacts to silicon carbide", "design": {"semiconductor": "4H-SiC", "face": "(0001)", "contact": "Ca5Sb3"}, "name": "Ca₅Sb₃ on 4H-SiC(0001)", "semiconductor": "4H-SiC", "semiconductor_face": "(0001)", "contact": "Ca5Sb3", "contact_structure": "relaxed from COD 4002403", "contact_space_group": "P6_3/mcm", "spin": "none, so any magnetic order is left out", "terminating_element": null, "segregated_element": null, "method": "Periodic cells of alternating semiconductor and contact, each with two interfaces and its own orientation of the contact, which takes the strain. The learned potential PET-MAD chose each cell's endings and arrangement. Our DFT code then relaxed all but the semiconductor's middle in r²SCAN (PAW, 480 eV). A barrier joins r²SCAN's Fermi level to the bulk's HSE06 band edges through the electrostatic potential in that middle, with spin–orbit coupling in the valence edge. It is the named face's, and the interface energy is the mean of that face's and the opposite one's. The interface energy is against the bulk semiconductor and the strained contact, whose strain energy is the learned potential's, at the chemical potentials given, which are in the middle of any range that is left free, and against the pure element for any added atoms. That with no reservoir has each cell at the potentials that favour it least, of those that the two crystals allow. A relaxation has settled once its forces are under 0.12 eV/Å and the next step promises under 0.03 eV, or once they are under 0.35 eV/Å and two steps have gained under 0.03 eV.", "check_against_measurements": {"summary": "This method failed its comparison with measurements on such contacts. Against 8 published barriers of cleanly laid or reacted contacts on bare 6H-SiC, it was 0.39 eV off (root mean square), and 0.18 eV too high on average. Seven more, on oxygen-covered 3C-SiC, were 0.71 eV too low. Over all 15, the difference between two contacts was 0.51 eV off, which is worse than the 0.41 eV of predicting none, and had the right sign in only 12 of 23 pairs that differ by 0.2 eV or more. Most compounds, and interface energies, are unchecked. The calculated gaps are 0.11 to 0.14 eV under the measured ones in Hara's thesis (Kyoto University). So these values are this method's, and aren't known to be a real contact's.", "properties": {}}, "notes": ["with one cell, the barrier is that of the arrangement found, and another search could give a different one", "on this polar face the barrier is rough, as the potential's slope in the semiconductor's middle is followed in a straight line to the face", "every interface is clean and at 0 K; the search lets the outer 3 to 4 Å of each crystal mix, which for a reactive metal can take up most or all of the contact, as that may be only 11 Å thick", "the search is short and can miss the lowest arrangement, and the barriers have no image lowering or band bending", "the k-mesh is shifted to leave out the zone's centre, so states at a band's very edge aren't sampled; a negative barrier means that the Fermi level lies in the band, and its size is rough", "VASP supplied the band edges' small steps from the k-mesh to the true extrema, and the spin–orbit shift", "the search could add or remove outer atoms, so the element that meets the contact needn't be the one that usually ends this face"], "electron_barrier_eV": 1.05, "hole_barrier_eV": 2.08, "hse06_band_gap_eV": 3.14, "interface_energy_J_per_m2": 1.88, "interface_energy_with_no_reservoir_J_per_m2": 1.92, "values_are": "means over the cells", "cells_without_a_result": 0, "barrier_standard_error_eV": 0.27, "barrier_standard_error_is": "from the 0.27 eV by which such a contact's cells usually scatter", "chemical_potentials_against_the_elements_eV": {"Si": -0.36, "C": -0.36, "Ca": -0.94, "Sb": -1.56}, "cells": [{"contact_face": "(0001)", "contact_strains_percent": [1.9, 1.9], "area_angstrom2": 73.7, "formula": "C81Ca20Sb12Si82", "electron_barrier_eV": 1.05, "hole_barrier_eV": 2.08, "interface_energy_J_per_m2": 1.88, "rough_electron_barrier_at_the_opposite_face_eV": 2.24, "k_mesh": [4, 4, 1], "largest_force_eV_per_angstrom": 0.125, "relaxation_settled": true, "thickest_mixed_layer_angstrom": 0.0, "contact_atoms": 32, "contact_atoms_over_3.6_angstrom_from_the_semiconductors": 20, "structure_from_the_learned_potential": {"lattice_angstrom": [[9.227, 0.0, 0.0], [-4.614, 7.991, 0.0], [-6.297, 3.4, 37.462]], "species": ["Sb", "Sb", "Sb", "Ca", "Ca", "Ca", "Ca", "Ca", "Si", "C", "C", "C", "C", "C", "C", "C", "C", "C", "Si", "Si", "Si", "Si", "Si", "Si", "Si", "Si", "Si", "C", "C", "C", "C", "C", "C", "C", "C", "C", "Si", "Si", "Si", "Si", "Si", "Si", "Si", "Si", "Si", "C", "C", "C", "C", "C", "C", "C", "C", "C", "Si", "Si", "Si", "Si", "Si", "Si", "Si", "Si", "Si", "C", "C", "C", "C", "C", "C", "C", "C", "C", "Si", "Si", "Si", "Si", "Si", "Si", "Si", "Si", "Si", "C", "C", "C", "C", "C", "C", "C", "C", "C", "Si", "Si", "Si", "Si", "Si", "Si", "Si", "Si", "Si", "C", "C", "C", "C", "C", "C", "C", "C", "C", "Si", "Si", "Si", "Si", "Si", "Si", "Si", "Si", "Si", "C", "C", "C", "C", "C", "C", "C", "C", "C", "Si", "Si", "Si", "Si", "Si", "Si", "Si", "Si", "Si", "C", "C", "C", "C", "C", "C", "C", "C", "C", "Si", "Si", "Si", "Si", "Si", "Si", "Si", "Si", "Si", "C", "C", "C", "C", "C", "C", "C", "C", "C", "Si", "Si", "Si", "Si", "Si", "Si", "Si", "Si", "Si", "Sb", "Sb", "Sb", "Ca", "Ca", "Ca", "Ca", "Ca", "Ca", "Sb", "Sb", "Sb", "Ca", "Ca", "Ca", "Ca", "Sb", "Ca", "Sb", "Sb", "Ca", "Ca", "Ca", "Ca"], "cartesian_positions_angstrom": [[1.474, 6.578, -14.153], [6.656, 3.57, -14.147], [1.412, 0.601, -13.926], [0.577, 3.773, -12.54], [4.353, 5.368, -12.544], [4.578, 1.289, -12.45], [-1.575, 6.1, -12.223], [7.689, 0.898, -12.215], [1.503, 0.888, -11.367], [-0.019, 5.293, -10.473], [2.982, 0.054, -10.454], [6.148, 0.056, -10.455], [6.129, 5.332, -10.417], [3.09, 5.308, -10.418], [1.525, 2.553, -10.399], [0.077, 0.057, -10.385], [4.61, 2.665, -10.385], [-1.515, 2.641, -10.38], [0.054, 7.088, -9.886], [3.038, 7.074, -9.864], [1.55, 4.467, -9.854], [-1.553, 4.402, -9.824], [4.612, 4.42, -9.796], [6.15, 1.804, -9.79], [3.149, 1.833, -9.697], [-3.101, 7.008, -9.687], [-0.074, 1.827, -9.648], [-0.014, 7.108, -7.941], [3.085, 7.114, -7.923], [1.533, 4.417, -7.918], [-1.542, 4.438, -7.884], [4.612, 4.439, -7.866], [6.153, 1.778, -7.864], [3.076, 1.771, -7.835], [-3.074, 7.1, -7.833], [-0.001, 1.773, -7.802], [1.537, 6.212, -7.303], [-1.526, 6.202, -7.258], [6.15, 3.553, -7.247], [4.628, 0.88, -7.253], [4.599, 6.206, -7.246], [3.078, 3.561, -7.245], [-0.007, 3.566, -7.24], [7.673, 0.881, -7.238], [1.542, 0.885, -7.214], [1.537, 6.215, -5.382], [4.615, 0.881, -5.351], [3.072, 3.552, -5.347], [4.61, 6.217, -5.348], [7.687, 0.882, -5.342], [6.152, 3.553, -5.344], [-1.532, 6.215, -5.354], [1.54, 0.886, -5.331], [0.001, 3.556, -5.344], [3.072, 7.1, -4.732], [6.151, 1.775, -4.729], [4.613, 4.439, -4.729], [-3.074, 7.099, -4.728], [-0.002, 1.776, -4.727], [-1.538, 4.44, -4.728], [0.003, 7.1, -4.734], [3.08, 1.775, -4.727], [1.537, 4.443, -4.732], [3.076, 7.103, -2.836], [6.152, 1.776, -2.836], [4.614, 4.44, -2.836], [-3.076, 7.103, -2.836], [0.0, 1.776, -2.836], [-1.538, 4.44, -2.836], [0.0, 7.103, -2.836], [3.076, 1.776, -2.836], [1.538, 4.44, -2.836], [0.0, 0.0, -2.205], [7.69, 2.664, -2.205], [6.152, 5.327, -2.205], [-1.538, 7.991, -2.205], [1.538, 2.664, -2.205], [0.0, 5.327, -2.205], [1.538, 7.991, -2.205], [4.614, 2.664, -2.205], [3.076, 5.327, -2.205], [0.0, 0.0, -0.312], [7.69, 2.664, -0.312], [6.152, 5.327, -0.312], [-1.538, 7.991, -0.312], [1.538, 2.664, -0.312], [0.0, 5.327, -0.312], [1.538, 7.991, -0.312], [4.614, 2.664, -0.312], [3.076, 5.327, -0.312], [3.076, 7.103, 0.312], [6.152, 1.776, 0.312], [4.614, 4.44, 0.312], [-3.076, 7.103, 0.312], [0.0, 1.776, 0.312], [-1.538, 4.44, 0.312], [0.0, 7.103, 0.312], [3.076, 1.776, 0.312], [1.538, 4.44, 0.312], [3.076, 7.103, 2.199], [6.152, 1.776, 2.199], [4.614, 4.44, 2.199], [-3.076, 7.103, 2.199], [0.0, 1.776, 2.199], [-1.538, 4.44, 2.199], [0.0, 7.103, 2.199], [3.076, 1.776, 2.199], [1.538, 4.44, 2.199], [1.538, 6.215, 2.83], [4.614, 0.888, 2.83], [3.076, 3.552, 2.83], [4.614, 6.215, 2.83], [7.69, 0.888, 2.83], [6.152, 3.552, 2.83], [-1.538, 6.215, 2.83], [1.538, 0.888, 2.83], [0.0, 3.552, 2.83], [1.538, 6.217, 4.731], [4.614, 0.889, 4.733], [3.077, 3.553, 4.731], [4.618, 6.218, 4.729], [7.69, 0.889, 4.733], [6.152, 3.554, 4.733], [-1.54, 6.218, 4.729], [1.538, 0.886, 4.729], [0.0, 3.552, 4.731], [3.081, 7.102, 5.343], [6.152, 1.777, 5.34], [4.614, 4.446, 5.346], [-3.075, 7.105, 5.358], [0.004, 1.774, 5.346], [-1.537, 4.446, 5.344], [-0.004, 7.102, 5.346], [3.072, 1.775, 5.343], [1.538, 4.441, 5.35], [3.068, 1.773, 7.239], [3.086, 7.099, 7.239], [-1.537, 4.451, 7.24], [-0.01, 7.101, 7.246], [4.618, 4.453, 7.245], [0.009, 1.77, 7.246], [-3.075, 7.106, 7.257], [6.152, 1.777, 7.259], [1.538, 4.441, 7.245], [-1.509, 2.683, 7.828], [4.584, 2.682, 7.827], [1.54, 7.959, 7.828], [3.072, 5.327, 7.878], [0.004, 5.326, 7.88], [1.539, 2.67, 7.879], [-1.546, 7.993, 7.896], [-3.07, 5.339, 7.897], [4.619, 7.985, 7.896], [-1.518, 2.68, 9.748], [4.59, 2.68, 9.747], [1.538, 7.969, 9.748], [3.066, 5.332, 9.776], [0.002, 5.321, 9.78], [1.543, 2.671, 9.777], [3.062, 0.013, 9.799], [4.61, 7.978, 9.799], [-3.063, 5.337, 9.8], [6.15, 1.779, 9.943], [1.538, 4.441, 10.438], [0.007, 1.772, 10.427], [4.612, 4.453, 10.426], [-0.009, 7.102, 10.426], [3.075, 7.098, 10.427], [3.069, 1.783, 10.428], [-1.533, 4.445, 10.428], [-3.076, 7.109, 10.532], [3.342, 2.185, 13.022], [2.597, 7.12, 13.022], [-1.324, 4.01, 13.025], [0.394, 1.091, 13.241], [5.01, 5.11, 13.24], [-0.794, 7.11, 13.242], [1.532, 4.432, 14.2], [6.151, 1.765, 14.417], [2.822, 1.342, 16.472], [0.379, 7.113, 16.365], [-0.177, 2.097, 16.373], [4.427, 4.097, 16.388], [-1.776, 4.873, 16.4], [3.578, 7.092, 16.398], [1.486, 4.445, 18.07], [6.178, 1.719, 18.108], [-1.366, 4.096, 19.711], [0.255, 1.306, 20.088], [3.293, 2.122, 19.838], [2.705, 7.068, 19.705], [-0.514, 7.081, 20.152], [4.862, 4.857, 19.691], [1.431, 4.366, 21.777], [6.235, 1.662, 21.781]]}, "structure_relaxed_in_r2scan": {"lattice_angstrom": [[9.227, 0.0, 0.0], [-4.614, 7.991, 0.0], [-6.338, 3.461, 37.483]], "species": ["Sb", "Sb", "Sb", "Ca", "Ca", "Ca", "Ca", "Ca", "Si", "C", "C", "C", "C", "C", "C", "C", "C", "C", "Si", "Si", "Si", "Si", "Si", "Si", "Si", "Si", "Si", "C", "C", "C", "C", "C", "C", "C", "C", "C", "Si", "Si", "Si", "Si", "Si", "Si", "Si", "Si", "Si", "C", "C", "C", "C", "C", "C", "C", "C", "C", "Si", "Si", "Si", "Si", "Si", "Si", "Si", "Si", "Si", "C", "C", "C", "C", "C", "C", "C", "C", "C", "Si", "Si", "Si", "Si", "Si", "Si", "Si", "Si", "Si", "C", "C", "C", "C", "C", "C", "C", "C", "C", "Si", "Si", "Si", "Si", "Si", "Si", "Si", "Si", "Si", "C", "C", "C", "C", "C", "C", "C", "C", "C", "Si", "Si", "Si", "Si", "Si", "Si", "Si", "Si", "Si", "C", "C", "C", "C", "C", "C", "C", "C", "C", "Si", "Si", "Si", "Si", "Si", "Si", "Si", "Si", "Si", "C", "C", "C", "C", "C", "C", "C", "C", "C", "Si", "Si", "Si", "Si", "Si", "Si", "Si", "Si", "Si", "C", "C", "C", "C", "C", "C", "C", "C", "C", "Si", "Si", "Si", "Si", "Si", "Si", "Si", "Si", "Si", "Sb", "Sb", "Sb", "Ca", "Ca", "Ca", "Ca", "Ca", "Ca", "Sb", "Sb", "Sb", "Ca", "Ca", "Ca", "Ca", "Sb", "Ca", "Sb", "Sb", "Ca", "Ca", "Ca", "Ca"], "cartesian_positions_angstrom": [[1.508, 6.529, -14.14], [6.674, 3.534, -14.132], [1.454, 0.606, -13.961], [0.586, 3.774, -12.505], [4.351, 5.295, -12.517], [4.589, 1.244, -12.412], [-1.589, 6.117, -12.173], [7.73, 0.878, -12.175], [1.52, 0.884, -11.358], [-0.015, 5.295, -10.474], [2.993, 0.054, -10.452], [6.15, 0.057, -10.466], [6.126, 5.333, -10.413], [3.09, 5.306, -10.417], [1.529, 2.55, -10.4], [0.082, 0.063, -10.388], [4.609, 2.672, -10.391], [-1.508, 2.646, -10.386], [0.066, 7.084, -9.876], [3.036, 7.066, -9.858], [1.557, 4.471, -9.842], [-1.551, 4.402, -9.81], [4.612, 4.419, -9.773], [6.154, 1.81, -9.783], [3.151, 1.838, -9.689], [-3.102, 7.011, -9.679], [-0.068, 1.83, -9.641], [-0.012, 7.11, -7.942], [3.088, 7.116, -7.924], [1.535, 4.42, -7.917], [-1.541, 4.44, -7.881], [4.613, 4.44, -7.859], [6.155, 1.781, -7.864], [3.077, 1.773, -7.834], [-3.074, 7.105, -7.831], [0.001, 1.777, -7.8], [1.538, 6.215, -7.302], [-1.526, 6.206, -7.257], [6.152, 3.556, -7.247], [4.628, 0.883, -7.254], [4.602, 6.209, -7.245], [3.077, 3.562, -7.242], [-0.005, 3.568, -7.24], [7.676, 0.883, -7.239], [1.542, 0.888, -7.214], [1.537, 6.216, -5.378], [4.618, 0.883, -5.35], [3.073, 3.552, -5.343], [4.612, 6.217, -5.345], [7.686, 0.884, -5.341], [6.154, 3.553, -5.344], [-1.533, 6.214, -5.352], [1.54, 0.888, -5.328], [0.001, 3.556, -5.342], [3.074, 7.102, -4.733], [6.152, 1.777, -4.729], [4.614, 4.439, -4.73], [-3.073, 7.102, -4.729], [-0.002, 1.777, -4.728], [-1.538, 4.44, -4.728], [0.001, 7.102, -4.735], [3.08, 1.774, -4.728], [1.537, 4.443, -4.733], [3.076, 7.103, -2.836], [6.152, 1.776, -2.836], [4.614, 4.44, -2.836], [-3.076, 7.103, -2.836], [0.0, 1.776, -2.836], [-1.538, 4.44, -2.836], [0.0, 7.103, -2.836], [3.076, 1.776, -2.836], [1.538, 4.44, -2.836], [0.0, 0.0, -2.205], [7.69, 2.664, -2.205], [6.152, 5.327, -2.205], [-1.538, 7.991, -2.205], [1.538, 2.664, -2.205], [0.0, 5.327, -2.205], [1.538, 7.991, -2.205], [4.614, 2.664, -2.205], [3.076, 5.327, -2.205], [0.0, 0.0, -0.312], [7.69, 2.664, -0.312], [6.152, 5.327, -0.312], [-1.538, 7.991, -0.312], [1.538, 2.664, -0.312], [0.0, 5.327, -0.312], [1.538, 7.991, -0.312], [4.614, 2.664, -0.312], [3.076, 5.327, -0.312], [3.076, 7.103, 0.312], [6.152, 1.776, 0.312], [4.614, 4.44, 0.312], [-3.076, 7.103, 0.312], [0.0, 1.776, 0.312], [-1.538, 4.44, 0.312], [0.0, 7.103, 0.312], [3.076, 1.776, 0.312], [1.538, 4.44, 0.312], [3.076, 7.103, 2.199], [6.152, 1.776, 2.199], [4.614, 4.44, 2.199], [-3.076, 7.103, 2.199], [0.0, 1.776, 2.199], [-1.538, 4.44, 2.199], [0.0, 7.103, 2.199], [3.076, 1.776, 2.199], [1.538, 4.44, 2.199], [1.538, 6.215, 2.83], [4.614, 0.888, 2.83], [3.076, 3.552, 2.83], [4.614, 6.215, 2.83], [7.69, 0.888, 2.83], [6.152, 3.552, 2.83], [-1.538, 6.215, 2.83], [1.538, 0.888, 2.83], [0.0, 3.552, 2.83], [1.536, 6.217, 4.731], [4.617, 0.889, 4.73], [3.077, 3.553, 4.731], [4.612, 6.216, 4.73], [7.687, 0.888, 4.729], [6.152, 3.55, 4.73], [-1.538, 6.212, 4.73], [1.541, 0.89, 4.73], [0.002, 3.548, 4.731], [3.075, 7.104, 5.346], [6.152, 1.776, 5.348], [4.617, 4.442, 5.348], [-3.076, 7.104, 5.352], [0.001, 1.77, 5.348], [-1.537, 4.437, 5.346], [-0.005, 7.104, 5.349], [3.078, 1.776, 5.347], [1.538, 4.44, 5.345], [3.076, 1.776, 7.238], [3.076, 7.102, 7.237], [-1.538, 4.438, 7.238], [-0.016, 7.107, 7.25], [4.625, 4.453, 7.248], [0.006, 1.761, 7.249], [-3.077, 7.103, 7.238], [6.15, 1.776, 7.252], [1.536, 4.44, 7.252], [-1.516, 2.668, 7.848], [4.596, 2.681, 7.847], [1.533, 7.97, 7.847], [3.093, 5.339, 7.859], [-0.021, 5.338, 7.86], [1.54, 2.643, 7.859], [-1.561, 7.996, 7.906], [-3.06, 5.344, 7.906], [4.619, 7.97, 7.906], [-1.52, 2.661, 9.769], [4.606, 2.682, 9.768], [1.526, 7.976, 9.769], [3.085, 5.337, 9.784], [-0.015, 5.332, 9.788], [1.541, 2.652, 9.785], [3.047, 0.024, 9.792], [4.608, 7.956, 9.792], [-3.044, 5.34, 9.792], [6.151, 1.776, 10.005], [1.537, 4.44, 10.048], [-0.0, 1.733, 10.515], [4.65, 4.461, 10.513], [-0.039, 7.127, 10.513], [3.072, 7.112, 10.425], [3.086, 1.776, 10.426], [-1.547, 4.431, 10.426], [-3.076, 7.103, 10.592], [3.319, 2.226, 13.05], [2.559, 7.084, 13.048], [-1.282, 3.995, 13.051], [0.375, 1.086, 13.245], [5.01, 5.102, 13.247], [-0.793, 7.115, 13.243], [1.527, 4.43, 14.438], [6.141, 1.763, 14.415], [2.848, 1.39, 16.547], [0.319, 7.104, 16.403], [-0.17, 2.055, 16.409], [4.439, 4.142, 16.443], [-1.766, 4.815, 16.489], [3.505, 7.096, 16.489], [1.486, 4.437, 18.195], [6.161, 1.733, 18.192], [-1.39, 4.109, 19.75], [0.237, 1.314, 20.239], [3.261, 2.096, 19.834], [2.707, 7.074, 19.744], [-0.515, 7.079, 20.265], [4.835, 4.836, 19.956], [1.428, 4.38, 21.894], [6.2, 1.667, 21.895]]}}], "run_times": ["structure search with the learned potential PET-MAD (195 atoms): 878 s on 16 vCPUs (AMD EPYC).", "r²SCAN relaxation in our DFT code (195 atoms): 694 s on 16 vCPUs (Intel Xeon).", "r²SCAN single point in our DFT code (195 atoms): 503 s on 16 vCPUs (AMD EPYC)."]}